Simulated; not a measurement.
{"formula": "FeSbS", "space_group": "P2_1/c", "property": "point defect", "of": {"defect": "Fe vacancy"}, "method": {"name": "r²SCAN supercell at one k-point, searched from several starting structures in PBEsol, corrected for its size, and set against HSE06's band edges", "program": "VASP 6.6.1, with our DFT code for the band edges and the permittivity, and pydefect 0.10.1 for the correction", "known_error": "This sort of defect wasn't checked systematically, but donors' levels deeper than 0.1 eV were 0.4 eV from measured ones on average, and anion vacancies' 0.6 eV; formation energies were 0.5 eV off for Schottky and Frenkel pairs, nearly all in halides, and a like calculation of neutral oxygen vacancies was 0.8 eV off."}, "notes": ["Charges from +2 to −4 were calculated, in a supercell of 72 atoms whose images lie 11.2 Å apart. There, at one mean-value k-point, away from Γ, VASP relaxed 17 defect structures with PBEsol, and then, with r²SCAN, the best at each charge that the defect held. A relaxation stops, often at its first step in the second functional, once it is predicted to gain under 4 meV more in the first or 8 meV in the second, and that gain is counted. One that runs out of steps may have up to 50 meV left. The size correction (after Kumagai and Oba) uses a static permittivity of 33 to 35 by axis.", "Two or more of the vacancy's holes can bond the anions around it in many ways, and the search began from few of those. In our tests on cations' vacancies a wider one lowered some states by over 1 eV, and changed the stable charges of 25 of 38, mostly by adding a positive one low in the gap. So at the charges that hold that many holes the energy may be too high, and a stable charge or a level may be missing or wrong."], "caution": "Some of these results are doubtful; see the notes after them.", "values": {"host_band_gap_eV": 1.31, "stable_charges": [1, 0, -1, -2], "further_charges_may_be_stable": true, "transition_levels": [{"charges": "+1/0", "above_valence_band_eV": 0.73, "below_conduction_band_eV": 0.59}, {"charges": "0/-1", "above_valence_band_eV": 0.8, "below_conduction_band_eV": 0.52}, {"charges": "-1/-2", "above_valence_band_eV": 1.13, "below_conduction_band_eV": 0.18}], "formation_energy_with_fermi_level_at_valence_band_top_eV": {"+2": 1.39, "+1": 0.98, "0": 1.71, "-1": 2.51, "-2": 3.64}, "formation_energy_with_fermi_level_in_mid_gap_eV": 1.64, "growth_for_these_energies": {"favours_the_defect": "most", "chemical_potentials_from_elements_at_0_K_eV": {"Fe": -0.43}, "in_equilibrium_with": ["the phases into which the crystal would decompose, in its place", "solid FeS from the Materials Project", "solid Fe₄S₅ from Alexandria"]}, "opposite_growth": {"chemical_potentials_from_elements_at_0_K_eV": {"Fe": 0.0}, "in_equilibrium_with": ["the phases into which the crystal would decompose, in its place", "elemental Fe"], "adds_to_formation_energy_eV": 0.43}, "unpaired_electrons": {"+1": 1, "0": 2, "-1": 3, "-2": 2}, "capture_of_a_carrier": {"charge_before": 0, "captures": "hole", "zero_phonon_line_eV": 0.73, "relaxation_energy_eV": 0.11, "mean_phonon_energy_meV": 25, "huang_rhys_factor": 4.3, "classical_barrier_to_nonradiative_capture_eV": 0.87, "emission_peak_if_radiative_eV": 0.62, "emission_width_at_300_K_eV": 0.18}}, "structure": {"cell": {"a": 6.018, "b": 5.908, "c": 5.996, "beta": 112.19}, "sites": [["Fe", "4e", 0.1986, 0.0169, 0.1972], ["Sb", "4e", 0.3527, 0.6319, 0.1305], ["S", "4e", 0.1415, 0.137, 0.8288]], "relaxed_in": "r²SCAN", "starting_structure": "a measured one from the Crystallography Open Database"}, "ground_state": {"method": "r²SCAN", "program": "our DFT code", "energy_above_hull_meV_per_atom": 114, "magnetic_order": "none"}, "notes_on_the_results": {"notes": ["Aligned by the mean electrostatic potential, HSE06's valence-band top lies 0.38 eV below r²SCAN's, and its conduction-band bottom 0.11 eV above r²SCAN's, whose gap is 0.83 eV with the supercell's settings. These values leave out spin–orbit coupling, which hardly changes the ground state's gap. Unless it is said below, a deep level stays put while those edges move, so its depth changes by that edge's shift.", "At a charge of −2 the electron has a wide orbital made of the band's own states, so that electron's energy is counted from the conduction-band bottom, and moves with it from r²SCAN to HSE06.", "At a charge of 0, with two unpaired electrons and 50% of the atoms' spin on three Fe, its 3 nearest S (at first 2.19 to 2.26 Å away) move about 0.05 Å outwards, its 3 nearest Sb (at first 2.54 to 2.59 Å away) move by under 0.05 Å on average, and its nearest Fe (at first 2.66 Å away) moves about 0.05 Å outwards. At a charge of −1, with three unpaired electrons and 48% of the atoms' spin on four Fe, its 3 nearest S (at first 2.19 to 2.26 Å away) move about 0.05 Å outwards, its 3 nearest Sb (at first 2.54 to 2.59 Å away) move by under 0.05 Å on average, and its nearest Fe (at first 2.66 Å away) moves about 0.05 Å outwards. At a charge of +1, with one unpaired electron and 58% of the atoms' spin on five Fe, its 3 nearest S (at first 2.19 to 2.26 Å away) move about 0.1 Å outwards, its 3 nearest Sb (at first 2.54 to 2.59 Å away) move by under 0.05 Å on average, and its nearest Fe (at first 2.66 Å away) moves about 0.05 Å outwards. At a charge of −2, with two unpaired electrons and 54% of the atoms' spin on three Fe, its 3 nearest S (at first 2.19 to 2.26 Å away) move about 0.05 Å outwards, its 3 nearest Sb (at first 2.54 to 2.59 Å away) move about 0.05 Å inwards, and its nearest Fe (at first 2.66 Å away) moves about 0.05 Å outwards.", "These energies put the crystal 114 meV per atom above its competing phases of other formulas, so it is taken as level with them, which narrows the chemical potentials' range or fixes them.", "At a charge of 0 the defect can capture a hole from the valence-band top, which frees 0.73 eV. The atoms then move, by 1.3 amu^½ Å in mass-weighted distance, and give 0.11 eV to phonons, so the emission peaks at 0.62 eV. Of that relaxation, 0.03 eV is the correction for the cell's size, mostly for the ions' polarisation beyond it. The motion and its forces are only those within the cell. By the forces that set off that motion, the phonons' mean energy is 25 meV, and so the Huang–Rhys factor is 4.3. That makes the band 0.12 eV wide at half its height in the cold, and 0.18 eV at 300 K. The two states' parabolas cross 0.87 eV up, which is the classical barrier to capture without light. Any error in HSE06's gap passes into these energies. Stiff modes rule the phonons' mean energy, so the Huang–Rhys factor is a lower bound. In our tests in GaN, this method's emission peaks were 0.15 to 0.9 eV too low.", "This method has missed carriers that trap themselves on low-spin Co in its oxides, so it may miss one on Fe here, and a level near a band edge may in truth be deeper. That near the conduction-band bottom, and at so high a charge, (−1/−2) may not lie in the gap at all, given the error of the correction for the cell's size.", "With the Fermi level at the valence-band top, the formation energy is 5.04 eV at a charge of −3 and 6.63 eV at −4. By these runs those charges are never stable, and in a larger cell the defect may not keep them.", "No growth is in equilibrium with so unstable a crystal. Its own atoms' chemical potentials are on average 0.11 eV higher than those that are used, and one element's may be many times that, which would shift the formation energies, but not the levels.", "At a charge of +2, where it isn't stable, the last carriers may be the band's own, which only so small a cell holds near the defect. The charge 0 is stable by only 0.03 eV, which is within this method's error, so it may not be stable at all. Each charge's spin was chosen at a k-point that splits degenerate levels, and in PBEsol unless another came close there, so a higher one may be the true one. HSE06 may make the gap of a non-magnetic compound of Fe far too wide, as it does pyrite's by over 1 eV, so levels may lie nearer one edge or both than is given. The edges' error also passes into the formation energies of charged states, and of those with a shallow or localised carrier.", "The remaining notes are on the crystal's structure and ground state.", "Without spin–orbit coupling, a narrow gap in r²SCAN of a compound of Sb, Te, Hg or Tl can be too wide as well as too narrow."]}, "run_times": {"this_property": ["Our DFT code, r²SCAN single point (12 atoms, 48 k-points): 9 s on 4 vCPUs (AMD EPYC).", "Our DFT code, HSE06 single point with band energies (12 atoms, 80 k-points, bands at 4 k-points): 2.6 min on 16 vCPUs (AMD EPYC).", "Our DFT code, HSE06 single point (12 atoms, 80 k-points): 82 s on 16 vCPUs (AMD EPYC).", "Our DFT code, r²SCAN single point with band energies (12 atoms, 96 k-points, bands at 4 k-points): 12 s on 4 vCPUs (AMD EPYC).", "Our DFT code, r²SCAN DFPT Γ-point phonons, permittivity and Born charges with their ground state (12 atoms, 120 k-points, further k-points of its own for the field's response): 58 s on 16 vCPUs (AMD EPYC).", "pydefect, finite-size charge corrections, 22 runs: 2 to 4 s each on 4 vCPUs, summing to 57 s.", "Its runs, timed or not, include those on the perfect crystal, and any on an element, but not those behind its hull of competing phases."]}}